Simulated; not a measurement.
{"formula": "LuNi2Al3", "space_group": "P6/mmm", "property": "electric field gradients and quadrupole couplings", "method": {"name": "r²SCAN", "program": "our DFT code", "known_error": "In our tests on 74 crystals, 83 quadrupole couplings of various elements lay typically 10% from the measured ones, and within 25% four times in five, though small ones can be far off."}, "notes": ["The gradients are for atoms at rest. Vzz is the tensor's principal value of largest size. A coupling is the size of eQVzz/h, for the isotope's tabulated quadrupole moment Q (Stone, IAEA, INDC(NDS)-0833, 2021). A site's number counts its element's sites in the structure's order.", "Spin–orbit coupling is left out, which can move the gradients at and beside Lu. In our tests it moved some heavy elements' by next to nothing, and Bi's in Bi₂Se₃ by over half.", "The gradient at Ni is less sure than the known error says. In our repeats of gradients over 0.3 × 10²¹ V/m² that passed our other checks, our DFT code's and VASP's sizes differed by over a quarter at 17 of 48 sites of Ni and 12 of 44 of Ir, against 4% of all others."], "caution": "The crystal's structure or ground state is in some doubt; see the notes after the results.", "structure": {"cell": {"a": 8.862, "c": 4.031}, "sites": [["Lu", "1a", 0, 0, 0], ["Lu", "2d", "1/3", "2/3", 0.5], ["Ni", "6l", 0.1808, 0.3616, 0], ["Al", "3f", 0.5, 0, 0], ["Al", "6k", 0.2985, 0, 0.5]], "relaxed_in": "r²SCAN", "starting_structure": "a calculated one from the Materials Project"}, "values": {"sites": {"Lu1": {"Vzz_1e21_V_per_m2": 33.4, "asymmetry": 0.0, "isotope": "175Lu", "quadrupole_coupling_size_MHz": 2817, "highest_NQR_line_MHz": 604}, "Lu2": {"Vzz_1e21_V_per_m2": null}, "Ni": {"Vzz_1e21_V_per_m2": -1.09, "asymmetry": 0.61, "isotope": "61Ni", "quadrupole_coupling_size_MHz": 4.28, "highest_NQR_line_MHz": 2.27}, "Al1": {"Vzz_1e21_V_per_m2": 2.2, "asymmetry": 0.15, "Vzz_axis": "along c", "isotope": "27Al", "quadrupole_coupling_size_MHz": 7.79, "highest_NQR_line_MHz": 2.33}, "Al2": {"Vzz_1e21_V_per_m2": 2.79, "asymmetry": 0.59, "Vzz_axis": "at right angles to c", "isotope": "27Al", "quadrupole_coupling_size_MHz": 9.9, "highest_NQR_line_MHz": 2.81}}}, "ground_state": {"method": "r²SCAN", "program": "our DFT code", "energy_above_hull_meV_per_atom": 2, "magnetic_order": "none"}, "notes_on_the_results": {"notes": ["In 10²¹ V/m², Vzz comes out as −0.27 (asymmetry 0.00) at Lu2. That isn't given as a value, since it changes much with the k-points.", "By Löwdin's projections, Al1's p orbital along the axis of Vzz holds 0.71 electrons, and the two across it 0.89 each on average; Al2's p orbital along the axis of Vzz holds 0.75 electrons, and the two across it 0.86 each on average. These counts move charge from anions to cations, so they compare only between sites with like neighbours, and to about 0.03 electron. In our tests an imbalance of under 0.2 electron followed the gradient poorly.", "At Lu1 and Ni, a coarser mesh of k-points may change the gradient by up to a quarter, or by 0.04 × 10²¹ V/m² where it is small.", "The remaining notes are on the crystal's structure and ground state.", "Learned potentials relaxed some other structures of this formula and put them higher, and DFT didn't calculate them, so one may still be lower."]}, "run_times": {"this_property": ["Our DFT code, r²SCAN single point with electric field gradients (18 atoms, 784 k-points): 21 s on 16 vCPUs (AMD EPYC).", "Our DFT code, r²SCAN single point with electric field gradients (18 atoms, 432 k-points): 43 s on 4 vCPUs (AMD EPYC).", "Our DFT code, r²SCAN single point (18 atoms, 432 k-points): 67 s on 4 vCPUs (AMD EPYC).", "Together these used 13 vCPU-minutes."]}}